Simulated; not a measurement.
{"title": "On Cu(111) with an adatom, one Cu atom takes 2 Cl and then 1 NH₃", "sort": "ligands on a metal's adatom", "process": "A model of a step in thermal atomic layer etching. Materials and reagents are varied systematically, so this pair needn't be a known or workable etch.", "surface": "Cu(111) with an adatom. The reacting atom is the added Cu. It starts with 3 Cu as neighbours.", "notation": "Each energy is that of its equation's right side less the left, so it's negative where energy is released. What isn't in square brackets is a gas.", "series": [{"series": "On metals with an adatom, a metal atom takes 2 Cl and then 1 NH₃", "what_changes": "the surface", "here": "Cu(111) with an adatom"}, {"series": "On a face-centred cubic metal's (111) face with an adatom, a metal atom takes 2 Cl and then 1 NH₃", "what_changes": "the metal", "here": "Cu"}, {"series": "On Cu(111) with an adatom, one Cu atom takes 2 Cl and then 1 of a neutral base", "what_changes": "the ligand", "here": "NH₃"}, {"series": "On Cu(111) with an adatom, one Cu atom takes 2 Cl and then one NH₃ after another", "what_changes": "their number", "here": 1}], "method": {"slab": "The slab was cut from the crystal at r²SCAN+rVV10's lattice, with 3 atomic layers, of which the lowest is held at the bulk's places. One further atom sits where the crystal would go on. For this record DFT relaxed all but the 25 held atoms of the slab's 76 (Cu₇₆), in a periodic cell of 12.59 by 12.59 Å at 60° (1.37 nm²) that is 25 Å high.", "dft": "Plane-wave PAW DFT in our DFT code, with a cutoff of 570 eV (around which the plane waves fade out), a 3×3 mesh of k-points centred on Γ, Gaussian smearing of 0.1 eV and a dipole correction. Each gas is one molecule in a box, at the same cutoff. Structures were converged on r²SCAN+rVV10's own forces, to 0.03 eV/Å unless a doubt says otherwise, by our optimiser, in which a learned potential only chooses the next point. Each energy is then a single point with a search for lower electronic states, magnetic ones included. The values in rev-vdW-DF2 and RPBE are such single points on r²SCAN+rVV10's structures, and not those methods' own minima or saddles. RPBE has no dispersion term, so can put a state that dispersion binds, as it does a large adsorbed molecule, far too high.", "search": "Each changed surface was searched with the potential PET-MAD-S 1.6, learned from r²SCAN without spin, with D3(BJ) added, in 144 relaxations from random starts, short hot dynamics and ligands placed anew. The lowest forms were then annealed and ranked again by a second learned potential, for further starts. Only forms in which every ligand is whole and bonded to the reacting atom, and no other metal atom has moved by over 1.6 Å, were counted. Each ligand also had to be no more than 0.3 Å further from the adatom than from the terrace. Molecules' shapes and spins were searched with the learned potential OrbMol-v2. DFT relaxed the lowest one or few of each, and its own lowest is given. A lower form may exist.", "crystal": "The bulk crystal is Cu in the space group Fm-3m, relaxed in r²SCAN+rVV10, with a 22×22×22 mesh of k-points."}, "known_errors": ["This sort of step hasn't been checked against measurements on surfaces.", "A search with twice the effort and another seed led DFT to a form of one of the changed surfaces over 0.1 eV lower in 11 of 46 repeated cases (by up to 1.33 eV). Those repeats were made without any deeper search. On halides, slabs with 1.5 to 2.1 times the atoms changed 12 cases' energies by 0.076 eV on average (2.1% of their mean size), and by at most 0.22. VASP, on the same structures and where it found the same total moments, changed 26 cases' energies by 0.035 eV on average (1.3% of their mean size), and by at most 0.18. A finer k-mesh changed 24 cases' energies by 0.007 eV on average (0.2% of their mean size), and by at most 0.08.", "Molecules and crystals passed our check of the changes between like cases, against measured or tabulated enthalpies, which include the vibrations that these energies lack. r²SCAN+rVV10's mean errors, with their shares of the enthalpies' mean size, were 0.17 eV (5%) for 19 sublimations of halides, 0.10 eV (9%) for 13 gaseous dimers and adducts, 0.31 eV (33%) for 9 gas reactions that each exchange two to four F for Cl (half of it from InF₃ alone) and 0.33 eV (35%) for 4 reactions that form gaseous acetylacetonates. In the first two groups its values mostly lie above the enthalpies. On r²SCAN+rVV10's structures the four shares were 4, 8, 50 and 52% in HSE06-D3(BJ); 11, 10, 39 and 46% in rev-vdW-DF2; 43, 42, 41 and 53% in RPBE; 4, 5, 35 and 24% in ωB97M-V.", "Energies are electronic ones, extrapolated to no smearing, with no zero-point, thermal or entropy terms and no spin–orbit coupling. They hold for this slab and coverage, and the slab's size wasn't varied for this case.", "These are differences between minima. No barrier was calculated, nor any decomposition of the ligands, and each gas is the one written molecule, though some would condense or form larger ones."], "values": [{"quantity": "energy of the whole removal from this site", "definition": "[the starting surface] + 2 HCl + NH₃ → [the surface without its Cu atom] + CuCl₂(NH₃) + H₂", "eV": {"r²SCAN+rVV10": -0.81, "rev-vdW-DF2": -0.53, "RPBE": -0.58}, "agreement": "The 2 methods with dispersion agree on the sign, and span 0.28 eV, or 35% of r²SCAN+rVV10's value. RPBE, without dispersion, has the same sign as r²SCAN+rVV10."}, {"quantity": "energy of the whole removal from the bulk crystal", "definition": "[one Cu atom's share of the bulk crystal] + 2 HCl + NH₃ → CuCl₂(NH₃) + H₂", "eV": {"r²SCAN+rVV10": 0.16, "rev-vdW-DF2": 0.3, "RPBE": 0.14}, "agreement": "The 2 methods with dispersion agree on the sign, and span 0.14 eV, or 87% of r²SCAN+rVV10's value. RPBE, without dispersion, has the same sign as r²SCAN+rVV10."}], "notes": ["DFT gave no minimum for the Cu atom with 2 Cl and 1 NH₃ on it. As it relaxed the proposed forms, a ligand was no longer bonded to the reacting atom. So the values that need it aren't given."], "states": {"about": "All of these are r²SCAN+rVV10's, unless a key names another method. An atom's number is its place in the cell, and a bonded neighbour is any atom within about 1.3 times the sum of the covalent radii. Atoms' moments are Hirshfeld's. Where a molecule has no bound empty level, its LUMO is a state of its box. A d band's centre is taken from 10 eV below the Fermi level to 5 eV above. The dipole is the whole cell's, and is positive where its positive end is on top. Numbers differ from state to state. Positions are those of the reacting atom, its ligands and their bonded neighbours, or of the atoms around a vacancy, with the vacuum along +z.", "each": [{"state": "the starting surface", "formula": "Cu₇₆", "bonded_neighbours_Å": {"Cu76": "Cu64 2.35, Cu68 2.35, Cu63 2.36"}, "bonds_that_tie_it_to_the_surface_Å": {"Cu76": [2.35, 2.35, 2.36]}, "bader_charges_e": {"Cu76": 0.03}, "work_function_eV": 4.63, "d_band_centres_from_the_fermi_level_eV": {"Cu76": -1.97}, "dipole_e_Å": 0.21, "positions_Å": "Cu63 7.53 4.35 10.07; Cu64 10.09 4.35 10.07; Cu68 8.81 6.57 10.07; Cu76 8.82 5.09 11.90"}, {"state": "the surface with 2 Cl on its Cu atom", "formula": "Cu₇₆Cl₂", "other_starts_relaxed_by_dft_lie_higher_by_eV": [0.05, 0.05, 0.05], "bonded_neighbours_Å": {"Cu76": "Cl77 2.14, Cl78 2.14, Cu65 2.48, Cu64 2.48"}, "bonds_that_tie_it_to_the_surface_Å": {"Cu76": [2.48, 2.48]}, "ligands'_bonds_to_metal_atoms_Å": ["Cl: Cl77–Cu69 2.35, Cl77–Cu76 2.14", "Cl: Cl78–Cu60 2.34, Cl78–Cu76 2.14"], "rise_from_its_starting_place_Å": 0.23, "bader_charges_e": {"Cu76": 0.55, "Cl77": -0.54, "Cl78": -0.54, "sum over the ligands": -1.08}, "work_function_eV": 4.95, "d_band_centres_from_the_fermi_level_eV": {"Cu76": -2.64}, "dipole_e_Å": -0.1}, {"state": "NH₃", "formula": "NH₃", "bader_charges_e": {"N1": -1.05}}, {"state": "the surface without its Cu atom", "formula": "Cu₇₅", "work_function_eV": 4.79, "dipole_e_Å": 0.0}, {"state": "CuCl₂(NH₃)", "formula": "CuNH₃Cl₂", "bonded_neighbours_Å": {"Cu1": "N4 1.97, Cl3 2.10, Cl2 2.10"}, "bader_charges_e": {"Cu1": 0.96, "Cl2": -0.59, "Cl3": -0.59, "N4": -1.06}, "moments_muB": {"molecule": 1.0, "Cu1": 0.62, "Cl2": 0.12, "Cl3": 0.12, "N4": 0.11}, "homo_lumo_gap_eV": {"r²SCAN+rVV10": 1.31}, "positions_Å": "Cu1 7.90 7.91 6.97; Cl2 9.69 8.97 6.65; Cl3 6.32 6.60 6.52; N4 7.43 8.49 8.79; H5 7.82 9.41 8.98; H6 7.80 7.84 9.47; H7 6.42 8.52 8.90"}, {"state": "HCl", "formula": "HCl", "bonded_neighbours_Å": {"H1": "Cl2 1.28"}, "bader_charges_e": {"H1": 0.29, "Cl2": -0.29}}, {"state": "H₂", "formula": "H₂", "bonded_neighbours_Å": {"H1": "H2 0.74"}, "bader_charges_e": {"H1": 0.0, "H2": 0.0}}]}, "run_times": ["r²SCAN+rVV10 relaxation in our DFT code, with the learned potential PET-MAD choosing the steps, 9 runs (75 to 82 atoms): 133 to 710 s each on 16 vCPUs (AMD EPYC, Intel Xeon).", "r²SCAN+rVV10 single point in our DFT code, with a search for lower electronic states, 9 runs (75 to 82 atoms): 707 to 1,637 s each on 16 vCPUs (AMD EPYC, Intel Xeon).", "rev-vdW-DF2 single point in our DFT code, with a search for lower electronic states, 3 runs (75 to 78 atoms): 453 to 544 s each on 16 vCPUs (AMD EPYC, Intel Xeon).", "RPBE single point in our DFT code, with a search for lower electronic states, 3 runs (75 to 78 atoms): 317 to 427 s each on 16 vCPUs (AMD EPYC, Intel Xeon).", "search for low forms with the learned potential PET-MAD and D3(BJ), 4 runs (75 to 82 atoms): 956 to 1,497 s each on 16 vCPUs (AMD EPYC, Intel Xeon).", "anneals by molecular dynamics, and relaxations with a learned potential, and not DFT, 3 runs (75 to 82 atoms): 93 to 105 s each on one shared H100.", "search for a molecule's low forms with the learned potential OrbMol-v2, 4 runs (2 to 7 atoms): 9 to 19 s each on 8 vCPUs (AMD EPYC).", "r²SCAN+rVV10 relaxation of a molecule in our DFT code, with the learned potential OrbMol-v2 choosing the steps, 4 runs (2 to 7 atoms): 10 to 135 s each on 16 vCPUs (AMD EPYC).", "r²SCAN+rVV10 single point of a molecule in our DFT code, with a search for lower electronic states, 4 runs (2 to 7 atoms): 36 to 64 s each on 8 vCPUs (AMD EPYC).", "rev-vdW-DF2 single point of a molecule in our DFT code, with a search for lower electronic states, 4 runs (2 to 7 atoms): 16 to 65 s each on 8 vCPUs (AMD EPYC, Intel Xeon).", "RPBE single point of a molecule in our DFT code, with a search for lower electronic states, 4 runs (2 to 7 atoms): 8 to 30 s each on 8 vCPUs (AMD EPYC).", "r²SCAN+rVV10 single point of the bulk crystal in our DFT code, with a search for lower electronic states (1 atoms): 5 s on 16 vCPUs (AMD EPYC).", "rev-vdW-DF2 single point of the bulk crystal in our DFT code, with a search for lower electronic states (1 atoms): 6 s on 16 vCPUs (AMD EPYC).", "RPBE single point of the bulk crystal in our DFT code, with a search for lower electronic states (1 atoms): 5 s on 16 vCPUs (AMD EPYC)."]}